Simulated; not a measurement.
{"formula": "FeTi2S4", "space_group": "C2/m", "property": "magnetic ground state among collinear orders", "method": {"name": "r²SCAN", "program": "dft", "known_error": "On metals of V to Ni other than oxides and halides in our tests, it told rightly whether a magnet has a net moment or is an antiferromagnet in 82 of 96, made strong magnets' net moments 14% too large on average, and gave moments to 13 of 22 that have no magnetic order."}, "notes": ["The moments are spins alone, and a site's is that within a sphere whose radius is about 0.4 of its atom's shortest bond.", "A label such as S1 counts that element's sites, in the structure's order.", "Moments that are too large can reverse the polarisation's sign, as they do in iron.", "In our tests r²SCAN made most magnetic metals' net moments too large, a few by over half. A weak moment can be several times too large, and even a large one may not be real.", "Without a U, r²SCAN can turn an insulating sulfide or selenide with moments into a metal, as r²SCAN did GaV₄S₈ in our tests, though most such metals had no gap in HSE06 either.", "r²SCAN puts the magnetic metals Cr, Fe and Co too low in energy beside many of their compounds, so this crystal's energy above the hull may be too high."], "caution": "Some of these results are doubtful; see the notes after them.", "structure": {"cell": {"a": 12.98, "b": 3.441, "c": 5.982, "beta": 117.47}, "sites": [["Fe", "2a", 0, 0, 0], ["Ti", "4i", 0.2553, 0, 0.2391], ["S", "4i", 0.1208, 0, 0.7926], ["S", "4i", 0.3706, 0, 0.7071]], "relaxed_in": "r²SCAN", "starting_structure": "a calculated one from the Materials Project"}, "values": {"magnetic_order": "ferrimagnetic", "kind_of_order_is_decided_in_this_method": true, "net_moment_μB_per_formula_unit": 2.15, "magnetisation_T": 0.21, "site_moments_μB": {"Fe": 3.05, "Ti": -0.45, "S1": 0.04, "S2": 0.06}, "spin_polarisation_at_fermi_level_percent": -65, "list_of_orders": [{"order": "parallel spins on Fe with Ti opposed", "energy_meV_per_magnetic_atom": 0}, {"order": "spins opposed in none of the Fe–Fe pairs at 3.44 Å, all at 5.98 Å and half at 6.71 Å", "energy_meV_per_magnetic_atom": 12.0}, {"order": "spins opposed in half of the Fe–Fe pairs at 3.44 Å, half at 5.98 Å and 1/4 at 6.71 Å (0.3 μB on Ti)", "energy_meV_per_magnetic_atom": 46}, {"order": "spins opposed in half of the Fe–Fe pairs at 3.44 Å, half at 5.98 Å and half at 6.71 Å (0.3 μB on only half of the Ti)", "energy_meV_per_magnetic_atom": 71}, {"order": "spins opposed in all of the Fe–Fe pairs at 3.44 Å, none at 5.98 Å and half at 6.71 Å (0.2 μB on Ti)", "energy_meV_per_magnetic_atom": 89}]}, "measured": ["The measured magnetic order of its Fe atoms is antiferromagnetic, down to 4 K, by magnetisation and magnetoresistance, on a polycrystal (Baranov et al., arXiv:1205.3242, 2012).", "A real order can be non-collinear, or repeat over a longer distance than any of the few arrangements that are calculated."], "ground_state": {"method": "r²SCAN", "program": "dft", "energy_above_hull_meV_per_atom": 2}, "notes_on_the_results": {"notes": ["By their coarse meshes of k-points, the list's energies can be several meV off.", "The polarisation is averaged over about 0.1 eV, and is negative since it favours the minority spin.", "This is the lowest state found from ten collinear starts. The list's distances and energies, per Fe, are from rougher runs with fewer k-points, on the structure relaxed from parallel spins. With the two compared states relaxed and with the full k-points, the best other state whose large spins aren't parallel lies 8.5 meV per Fe higher. The list leaves out further states, from +88 up."]}}